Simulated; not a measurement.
{"formula": "BaPd6Al12", "space_group": "R-3m", "property": "Bader charges", "method": {"name": "r²SCAN, with Bader's analysis of the density", "program": "our DFT code", "known_error": "In our tests on over 100 crystals, our DFT code's and VASP's mean charges of an element differed by 0.01 e in the median, and by about 0.3 e at most, in perchlorates, where our DFT code's match a calculation with all the electrons."}, "notes": ["Sites are numbered by element in the order of the structure's list, and are given only where an element's atoms differ by 0.05 e or more.", "A Bader charge is not an oxidation state: in a salt it's usually smaller, and in an alloy it also counts how the atoms share the space.", "Our own script averages the atoms' charges, and gives any maximum of the density on a bond between two like atoms of a non-metal or metalloid to those atoms.", "Electrons between the atoms, as in an electride, count as an atom's unless the density has a maximum there."], "structure": {"cell": {"a": 11.424, "c": 8.787}, "sites": [["Ba", "3a", 0, 0, 0], ["Pd", "18h", 0.1414, 0.8586, 0.5853], ["Al", "18g", 0.382, 0, 0.5], ["Al", "18h", 0.0881, 0.9119, 0.3266]], "relaxed_in": "r²SCAN", "starting_structure": "a calculated one from the Alexandria database"}, "values": {"mean_charges_e": {"Ba": 1.16, "Pd": -2.91, "Al": 1.36}, "charges_of_unlike_sites_e": {"Al1": 1.58, "Al2": 1.13}, "mean_basin_volumes_Å3": {"Ba": 26.5, "Pd": 29.7, "Al": 10.5}}, "ground_state": {"method": "r²SCAN", "program": "our DFT code", "energy_above_hull_meV_per_atom": 59, "magnetic_order": "none"}, "run_times": {"this_property": ["Our DFT code, r²SCAN single point with Bader charges (19 atoms, 7×7×7 k-mesh): 27 s on 16 vCPUs (AMD EPYC)."]}}